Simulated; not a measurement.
{"step": "Ru(EtCp)(dmpd)* → Ru(EtCp)* + dmpd*", "covered_by": "NH*, 6 in the cell, or 3.8 a nm²", "abbreviations": {"dmpd": "2,4-dimethylpentadienyl, C7H11", "EtCp": "ethylcyclopentadienyl, C7H9"}, "face": "Ru(0001)", "about": "Part of a network of reactions for the thermal atomic layer deposition of Ru on itself. The slab was cut from the crystal at rev-vdW-DF2's lattice (a = 2.711, c = 4.276 Å), and is 6.4 Å thick, with its lowest 50% of atoms held. In rev-vdW-DF2's tests of this slab with Cl, CO and an adatom, a finer k-mesh than the energies' moved an energy of adsorption by up to 0.01 eV (0.5%), a wider cell (where the site was the same) by 0.01 eV (0.6%), and more held layers by 0.07 eV (3.3%), where the percentages are of those energies' mean size.", "method": "Plane-wave PAW DFT in our DFT code. rev-vdW-DF2 made the structures and vibrations, from starts that learned potentials proposed, and r²SCAN+rVV10, optB88-vdW and RPBE are single points on those structures. optB88-vdW is close kin to rev-vdW-DF2, so their agreement shows little. RPBE has no dispersion, so it binds large fragments too weakly, to the slab and to each other. A star marks what is adsorbed. Energies are electronic, with no zero-point energy unless they say so. PET-MAD ran with D3 dispersion. The slab is Ru100, with its lowest 50 atoms held, in a cell of 1.59 nm² by 27.5 Å, with a dipole correction. Its k-mesh is 2×2 shifted for structures and 3×3 shifted for energies, which are extrapolated from a Gaussian smearing of 0.2 eV. Each energy had a search for lower electronic states. rev-vdW-DF2's also tested for a magnet, and the other methods have spin only where it found one. In a bond or a structure the slab's atoms are marked (s) and the layer's (l), and z is from the slab's highest atom under the layer alone. Atoms count as bonded within 1.22 times the sum of their covalent radii plus 0.1 Å, and hollows of different stacking aren't told apart. Wavenumbers are with the slab held still, so by the reduced mass the stretch of a bond to one of its atoms is too low, by up to about half where that atom is much the lighter. The layer is held still too, so the stretch of a heavy atom's bond to one of its light atoms can be several times too low. The layer's copies are spectators, and whatever the equation names is added to them. Every structure has that same count, which stay whole on the slab but are arranged anew, and its energy is taken against the layer alone, as its own search arranged it, which needn't be the lowest way. What is added can squeeze the spectators into the rest of a small cell, which can cost more than on a wide face at this coverage. Only a metal atom that is added, bare or in a complex, may bond to spectators, and not if one of its ligands is their like. Any other bond to one counts as another species, and so as another step. Whether such a layer would form, or last at a process's temperature, isn't tested here. Each reactant and product is at its lowest found, in a cell of its own with the whole layer. But Ru(EtCp)(dmpd)* was sought by landing the free molecule, so a lower form may lie behind a barrier. A path may pass through such a form, and the values still count from the given one.", "the_layer_alone_in_rev-vdW-DF2": {"copies_by_their_bonds": {"N to 3 Ru": 6}}, "search": "The learned potential PET-MAD began 64 scans, and refined the lowest. DFT tried 3 of its lowest paths, and a lower one may exist. Moves between sites, of the spectators too, are taken to be faster than the step.", "known_errors": ["Against 15 barriers of small molecules on Ru, Rh, Ir and NiAl, derived from measurements (three are those of functionals that match molecular beams, one of them RPBE), the mean absolute error was 0.41 eV (46% of the mean size) in rev-vdW-DF2, 0.50 (55%) in r²SCAN+rVV10, 0.35 (39%) in optB88-vdW and 0.16 (18%) in RPBE. On average rev-vdW-DF2 put the 7 from the gas 0.56 eV (77%) too low, the 5 splittings on the surface 0.29 eV (31%) too low and the 3 recombinations 0.28 eV (22%) too high. In rev-vdW-DF2, 29 differences between them of over 0.2 eV (0.87 on average) were 58% off, and 86% had the right sign. So rev-vdW-DF2 missed our pass mark (0.2 eV and 25%, with differences under 50% off and 85% right in sign). RPBE met it. Trends between faces are barely tested. No measured case had a halogen, a precursor or a large ligand, or was on Mo or a silicide.", "In all 26 whole reactions that were checked against tabulated enthalpies (of metal halides, carbonyls and RuO₄), all four methods put the way from the gaseous precursor to the film too far uphill, by a mean 1.6 to 1.9 eV a molecule (47% to 57% of the mean size). Their spread doesn't show this error, and how it's shared among the steps is unknown.", "That check is of clean faces. Among spectators only two values were checked, water's binding among O on Ru and CO's barrier to burning among O on Rh (with 0.44 of a layer, against the measured 0.5), and the mean absolute error was 0.18 eV (20% of the mean size) in rev-vdW-DF2, 0.33 (37%) in r²SCAN+rVV10, 0.18 (21%) in optB88-vdW and 0.27 (30%) in RPBE. These are too few for a pass.", "A lower arrangement may exist. A fragment that is no step's reactant has seldom had such a start.", "Of 161 random states and tops on covered faces, a search twice as long from another seed found one lower by over 0.1 eV for 29 (18%), by 1.12 eV at most, and only a higher one for 25. It found one for 1 of the 2 that had none.", "In 14 random cases with no spin in the narrower cells, VASP's r²SCAN+rVV10 gave the saddles' heights over their two ends within 0.008 eV of this program's on average (1.0% of their mean size), and 0.04 eV at worst."], "outcome": "On the lowest proposed path DFT couldn't converge this step's saddle, so the barrier is only an estimate, which may be too high or too low. The top is no stationary point: DFT relaxed it with its reacting coordinates held where PET-MAD's path was highest, and with springs on any other bond within the adsorbate that was about to part. Its distances from the slab were held too, as a first relaxation slid away from that point or was otherwise unsound. ", "in_rev-vdW-DF2": {"apart": {"Ru(EtCp)(dmpd)*": "C to 1 Ru (×2); C to 2 Ru; H to 1 Ru"}, "at_the_top": {"bonds_to_the_slab_Å": {"Ru1–Ru(s)": [2.91, 2.93, 3.04], "C2–Ru(s)": [2.26], "C13–Ru(s)": [2.22], "H15–Ru(s)": [1.85]}, "own_bonds_Å": {"C2–H4": 1.15, "Ru1–C5": 2.21, "C2–C5": 1.53, "C5–C6": 1.51, "Ru1–C10": 2.06, "C5–C10": 1.45, "C10–H11": 1.16, "Ru1–C12": 2.09, "C10–C12": 1.46, "C12–C13": 1.49, "C13–H15": 1.24, "C12–C16": 1.51, "C20–C24": 1.53, "Ru1–C27": 2.23, "C24–C27": 1.5, "Ru1–C28": 2.28, "C27–C28": 1.44, "Ru1–C30": 2.36, "C28–C30": 1.43, "Ru1–C32": 2.3, "C30–C32": 1.42, "Ru1–C34": 2.24, "C27–C34": 1.44, "C32–C34": 1.43}, "bader_charge_e": -0.34, "bader_charges_e": {"Ru1": 0.58, "C2": -0.19, "C5": -0.05, "C6": 0.04, "C10": -0.21, "C12": -0.06, "C13": -0.27, "C16": 0.03, "C20": 0.03, "C24": 0.07, "C27": -0.08, "C28": -0.14, "C30": -0.11, "C32": -0.08, "C34": -0.1}, "work_function_eV": {"the_layer_alone": 4.18, "with_it": 3.23}, "wavenumbers_cm-1": "63i 37 45 57 80 89 94 105 133 143 163 171 187 199 201 212 231 256 260 282 285 299 326 357 385 408 437 471 516 535 546 589 594 616 642 673 733 771 776 795 810 813 839 846 884 889 897 928 947 961 978 994 1004 1025 1029 1031 1043 1056 1061 1076 1096 1137 1164 1196 1212 1250 1275 1299 1310 1332 1339 1342 1353 1355 1375 1379 1404 1421 1426 1428 1434 1439 1444 1447 1457 1573 2222 2404 2897 2907 2909 2925 2933 2934 2958 2971 2984 2999 3003 3008 3032 3050 3124 3130 3145", "to_the_nearest_spectators_Å": ["H31–N(l) 2.72", "C2–N(l) 2.82", "H3–N(l) 3.06"]}}, "notes": ["The clean face's top is no saddle.", "In RPBE the reactant lies above the free molecule at this structure, so barriers and rates from that state mean little there."], "run_times": ["a search for a fragment's layers with the learned potential PET-MAD (162 atoms): 2,599 s on 16 vCPUs (AMD EPYC).", "anneals by molecular dynamics, and relaxations with a learned potential, and not DFT (112 atoms): 93 s on one shared H100.", "relaxations with a learned potential, and not DFT (112 atoms): 1 s on one shared H100.", "rev-vdW-DF2 relaxation of a slab in our DFT code, 4 runs (112 atoms): 84 to 139 s each on 16 vCPUs (AMD EPYC).", "rev-vdW-DF2 single point on a slab in our DFT code, with a search for lower electronic states, 4 runs (112 to 147 atoms): 53 to 1,241 s each on 16 vCPUs (AMD EPYC).", "a search for a fragment's poses with the learned potential PET-MAD (135 atoms): 786 s on 16 vCPUs (AMD EPYC).", "a search for a step's saddles with the learned potential PET-MAD, 2 runs (135 to 147 atoms): 6,325 to 8,499 s each on 16 vCPUs (AMD EPYC).", "a search for a fragment's poses among spectators with the learned potential PET-MAD (147 atoms): 831 s on 16 vCPUs (Intel Xeon).", "rev-vdW-DF2 search for a saddle and its ends in our DFT code, with the learned potential PET-MAD choosing the steps (147 atoms): 34,962 s on 16 vCPUs (Intel Xeon).", "r²SCAN+rVV10 single point on a slab in our DFT code, with a search for lower electronic states, 2 runs (112 to 147 atoms): 317 to 487 s each on 16 vCPUs (AMD EPYC).", "optB88-vdW single point on a slab in our DFT code, with a search for lower electronic states, 2 runs (112 to 147 atoms): 142 to 293 s each on 16 vCPUs (AMD EPYC, Intel Xeon).", "RPBE single point on a slab in our DFT code, with a search for lower electronic states, 2 runs (112 to 147 atoms): 80 to 123 s each on 16 vCPUs (AMD EPYC).", "rev-vdW-DF2 relaxation of a held top in our DFT code, with the learned potential PET-MAD choosing the steps (147 atoms): 220 s on 16 vCPUs (AMD EPYC).", "rev-vdW-DF2 force constants of an adsorbate by finite differences in our DFT code, 6 runs (147 atoms): 1,636 to 4,788 s each on 16 vCPUs (AMD EPYC, Intel Xeon)."]}